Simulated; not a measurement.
{"material": "amorphous SiO₂/largely crystalline HfO₂ with an oxide layer of 50% Ga and 50% Zr", "family": "dipole layers between amorphous silica and largely crystalline hafnia", "design": {"dopant": "Zr", "codopant": "Ga", "share": 50}, "added_cations_1e14_per_cm2": {"Ga": 3.63, "Zr": 3.63}, "method": "Learned potentials made this structure. NEP89 quenched the two films, and PET-MAD relaxed them, and then, with every mass set to 25 u, melted the middle of the stack at 5000 K, held it at 3200 K for 4.5 ps, cooled it to 1400 K in 9 ps and then to 100 K, and relaxed it. r²SCAN at 500 eV (PAW, Γ point, dipole correction) then relaxed it for up to 12 steps, towards 0.12 eV/Å. Atoms tagged 0 stayed where the potentials put them, and those tagged 2 moved as one body. The undoped stacks' and crystalline oxides' values were calculated beforehand in the DFT code, with the same PAW files. A threshold shift is the vacuum step of a blank, which is the same stack with a layer of HfO₂, less this stack's.", "check_against_measurements": "This method missed its check: for six elements, differences between mean shifts were 0.32 V off, where 0.25 was allowed and predicting no change gives 0.44. That supports a large change's direction, and not its size. The other quantities are unchecked. No measured shift was compared for Ga. No measured shift was compared for Zr.", "limits": "There is no silicon channel, gate metal or fixed charge, and the layer was put at the interface by hand. The potentials have no explicit long-range electrostatics. PET-MAD's energies favour large dipoles more than r²SCAN's do, so it probably exaggerates differences between layers. The slab's free faces can set its gap. The melt's height is fixed by an assumed volume for each oxide, which the added thickness mostly repeats.", "note": "This is one small glass. Its step scatters from glass to glass by 0.6 to 1.2 V, depending on the layer, so only the mean of many is a prediction. A state's shares are as the DFT code divides it among the atoms, and another division would give other shares.", "zero_of_the_shifts": "The blank only adds HfO₂ to HfO₂, which should shift nothing, yet its vacuum step lies 0.26 ± 0.05 V from that of the stack with no layer, for an unknown cause. So the zero of these shifts is unsure by about that much, and those from the blank were mostly more negative than the measured ones.", "threshold_shift_of_all_cells_V": {"mean": 0.006, "standard_error": 0.062, "cells": 125, "mean_from_the_stack_with_no_layer": 0.278}, "r2SCAN": {"vacuum_step_hafnia_less_silica_eV": -1.646, "slab_gap_eV": 4.281, "highest_filled_state_shares": {"O": 0.93, "Si": 0.0, "Hf": 0.05, "Ga": 0.0, "Zr": 0.01}, "lowest_empty_state_shares": {"O": 0.46, "Si": 0.03, "Hf": 0.17, "Ga": 0.1, "Zr": 0.25}, "threshold_shift_V": -0.278, "largest_force_left_eV_per_angstrom": 1.499, "dopants": {"Ga": {"effective_coordination_number": 3.85, "oxygen_bond_angstrom": 1.846, "share_of_its_oxygens_on_Si": 0.5, "share_of_its_oxygens_on_Hf": 0.5}, "Zr": {"effective_coordination_number": 4.79, "oxygen_bond_angstrom": 2.077, "share_of_its_oxygens_on_Si": 0.11, "share_of_its_oxygens_on_Hf": 0.84}}, "Si_O_Si_bridges": 42, "oxygens_on_one_Si": 12, "O_O_bonds": 0}, "structure_from_the_learned_potentials": {"cell_angstrom": [10.5, 10.5, 29.0], "elements": "O O O O O Si O Si O O O O Si O Si O Si O Si O O O O Si O Si Si Si O Si O O O Si O Si Si O Si Si O O Si O O Si O Si O O O O O O O Si Si O O O O Si O O O O O O Si O O Si O O O O Hf O Hf Hf Hf Hf O O O O O O O Hf O O O O O O Hf O Hf Hf O O O O O O Hf O O O O Hf O Hf O O O Hf O Hf O O O O Hf O O O O O Hf Hf Hf O O Hf Hf O O Hf O Hf Hf Hf O Ga O O Zr O O O O O Ga Zr O O Ga O Zr O Zr O Ga O", "tags": "1110100010101001100111111110100100011111110100100011001110100000010000101121112222212122212111212212111121221121212122222211221222121111121121121111111111111111111111", "positions_angstrom": [[3.912, 2.079, 10.14], [3.326, 6.577, 11.727], [5.609, 5.548, 12.044], [7.817, 4.798, 8.056], [10.042, 3.914, 12.445], [1.522, 1.25, 6.306], [5.402, 3.393, 7.799], [4.64, 0.647, 6.437], [5.73, 2.386, 12.046], [2.52, 8.545, 5.486], [4.282, 4.941, 9.803], [1.077, 5.396, 6.786], [4.438, 0.622, 9.553], [9.558, 6.74, 8.018], [8.636, 4.002, 6.9], [9.514, 0.74, 8.943], [1.86, 6.786, 11.075], [3.071, 0.876, 6.192], [10.462, 2.067, 8.659], [1.239, 5.306, 10.907], [0.843, 7.765, 11.904], [7.554, 9.333, 9.6], [1.21, 10.476, 12.213], [0.009, 4.22, 10.941], [7.199, 0.45, 13.084], [0.204, 9.222, 12.195], [6.908, 8.031, 10.416], [1.106, 8.886, 6.203], [2.159, 9.715, 16.142], [4.436, 5.568, 5.804], [0.708, 10.421, 5.743], [0.363, 2.863, 10.034], [4.964, 9.688, 5.803], [10.241, 6.297, 6.598], [1.336, 2.779, 5.7], [6.586, 1.077, 11.663], [4.676, 6.144, 10.88], [7.927, 1.231, 10.789], [4.108, 2.255, 11.78], [8.643, 10.471, 10.042], [2.234, 7.564, 9.718], [7.646, 6.78, 9.769], [2.011, 4.146, 6.332], [9.549, 9.642, 11.138], [1.316, 8.785, 7.83], [4.153, 4.334, 8.284], [3.732, 0.745, 12.299], [5.995, 3.208, 6.275], [0.04, 7.7, 5.82], [4.352, 5.691, 7.425], [9.361, 4.965, 10.104], [9.871, 9.146, 13.639], [7.597, 3.036, 6.169], [9.241, 5.176, 5.931], [3.177, 10.08, 9.545], [2.531, 0.11, 13.151], [6.066, 8.52, 15.364], [9.753, 3.099, 7.641], [7.234, 8.173, 11.992], [5.626, 4.54, 5.41], [3.855, 8.33, 7.724], [4.02, 8.399, 6.095], [4.667, 7.1, 5.358], [5.421, 1.825, 5.671], [1.115, 1.322, 7.851], [5.338, 7.54, 10.27], [2.792, 3.655, 7.686], [5.012, 0.698, 8.021], [2.661, 8.774, 8.747], [3.067, 4.83, 5.29], [3.324, 3.346, 12.645], [8.626, 5.834, 8.986], [4.895, 9.662, 15.575], [5.716, 5.458, 20.026], [2.238, 1.951, 23.708], [4.213, 0.408, 17.973], [3.829, 4.105, 19.639], [7.598, 7.035, 18.728], [7.488, 8.349, 23.281], [2.236, 5.763, 22.186], [0.488, 8.35, 23.284], [0.488, 3.098, 23.283], [7.488, 6.876, 21.893], [9.473, 0.361, 20.028], [0.487, 9.6, 21.699], [0.26, 10.09, 17.853], [0.488, 1.627, 21.894], [5.739, 7.204, 23.707], [0.488, 4.35, 21.701], [3.556, 0.619, 16.023], [9.236, 9.643, 23.655], [5.459, 8.238, 19.386], [3.957, 7.599, 17.102], [3.926, 5.324, 18.033], [9.237, 1.951, 23.707], [10.382, 2.736, 18.282], [3.988, 8.349, 23.285], [7.487, 1.626, 21.893], [3.193, 7.882, 15.209], [5.737, 5.762, 22.185], [7.035, 4.866, 17.637], [0.973, 3.782, 14.945], [5.677, 0.246, 20.093], [0.436, 5.598, 18.012], [2.237, 7.202, 23.71], [8.38, 2.666, 14.604], [5.736, 0.513, 22.183], [9.237, 7.202, 23.709], [8.843, 4.951, 15.686], [7.548, 10.252, 18.208], [3.985, 4.348, 21.702], [0.566, 9.376, 19.683], [7.487, 9.6, 21.698], [3.907, 9.646, 19.564], [3.986, 9.599, 21.7], [2.205, 5.576, 20.002], [2.235, 9.644, 23.658], [2.237, 0.514, 22.184], [0.488, 6.877, 21.894], [9.238, 0.514, 22.182], [5.737, 1.953, 23.708], [5.737, 4.394, 23.66], [5.443, 2.935, 19.266], [9.115, 4.937, 19.817], [7.487, 3.098, 23.284], [3.988, 1.626, 21.895], [2.259, 3.02, 19.528], [3.987, 6.875, 21.897], [7.485, 4.35, 21.7], [2.234, 4.393, 23.66], [7.266, 4.138, 19.578], [9.238, 5.763, 22.185], [7.146, 3.761, 15.857], [9.327, 0.458, 16.013], [7.805, 2.372, 18.713], [6.1, 1.235, 18.352], [5.611, 6.675, 18.104], [9.237, 4.392, 23.657], [2.231, 0.146, 20.13], [9.355, 1.105, 18.124], [5.738, 9.644, 23.657], [0.581, 4.14, 19.492], [7.612, 8.848, 19.638], [3.988, 3.098, 23.285], [5.833, 4.546, 14.783], [5.071, 5.822, 13.734], [2.787, 9.1, 13.663], [2.274, 8.265, 19.17], [0.13, 9.269, 15.988], [9.454, 7.859, 16.651], [7.413, 9.324, 14.906], [5.608, 0.203, 10.638], [6.52, 7.493, 16.501], [9.493, 8.195, 19.814], [9.814, 3.83, 14.264], [2.287, 6.629, 17.982], [3.356, 5.776, 14.569], [5.248, 7.603, 14.279], [8.037, 9.225, 13.15], [6.584, 1.717, 16.279], [2.841, 3.681, 14.6], [3.7, 2.62, 16.051], [9.012, 6.158, 17.44], [1.51, 7.307, 16.153], [7.784, 0.886, 15.031], [2.392, 1.17, 14.378]]}, "structure_after_r2SCAN": {"cell_angstrom": [10.5, 10.5, 29.0], "elements": "O O O O O Si O Si O O O O Si O Si O Si O Si O O O O Si O Si Si Si O Si O O O Si O Si Si O Si Si O O Si O O Si O Si O O O O O O O Si Si O O O O Si O O O O O O Si O O Si O O O O Hf O Hf Hf Hf Hf O O O O O O O Hf O O O O O O Hf O Hf Hf O O O O O O Hf O O O O Hf O Hf O O O Hf O Hf O O O O Hf O O O O O Hf Hf Hf O O Hf Hf O O Hf O Hf Hf Hf O Ga O O Zr O O O O O Ga Zr O O Ga O Zr O Zr O Ga O", "tags": "1110100010101001100111111110100100011111110100100011001110100000010000101121112222212122212111212212111121221121212122222211221222121111121121121111111111111111111111", "positions_angstrom": [[3.95, 2.071, 10.097], [3.358, 6.536, 11.694], [5.644, 5.511, 11.971], [7.817, 4.798, 8.056], [10.192, 3.986, 12.469], [1.522, 1.25, 6.306], [5.402, 3.393, 7.799], [4.64, 0.647, 6.437], [5.78, 2.208, 11.996], [2.52, 8.545, 5.486], [4.252, 4.894, 9.8], [1.077, 5.396, 6.786], [4.416, 0.6, 9.519], [9.558, 6.74, 8.018], [8.636, 4.002, 6.9], [9.435, 0.788, 8.927], [1.894, 6.696, 11.03], [3.071, 0.876, 6.192], [10.462, 2.067, 8.659], [1.319, 5.229, 10.754], [0.886, 7.559, 11.997], [7.498, 9.294, 9.3], [1.153, 10.191, 12.028], [0.038, 4.22, 10.917], [6.898, 0.168, 13.199], [0.091, 8.978, 11.977], [6.798, 8.046, 10.159], [1.106, 8.886, 6.203], [1.678, 9.214, 15.965], [4.436, 5.568, 5.804], [0.708, 10.421, 5.743], [0.341, 2.834, 10.047], [4.964, 9.688, 5.803], [10.241, 6.297, 6.598], [1.336, 2.779, 5.7], [6.551, 0.816, 11.678], [4.701, 6.112, 10.818], [8.012, 0.793, 11.013], [4.15, 2.196, 11.73], [8.666, 10.278, 9.907], [2.216, 7.6, 9.748], [7.6, 6.754, 9.727], [2.011, 4.146, 6.332], [9.694, 9.256, 10.677], [1.316, 8.785, 7.83], [4.153, 4.334, 8.284], [3.637, 0.712, 12.211], [5.995, 3.208, 6.275], [0.04, 7.7, 5.82], [4.352, 5.691, 7.425], [9.364, 4.991, 10.131], [9.672, 8.974, 13.354], [7.597, 3.036, 6.169], [9.241, 5.176, 5.931], [3.129, 10.107, 9.516], [2.404, 0.042, 12.987], [5.845, 8.005, 15.323], [9.753, 3.099, 7.641], [7.032, 8.335, 11.702], [5.626, 4.54, 5.41], [3.855, 8.33, 7.724], [4.02, 8.399, 6.095], [4.667, 7.1, 5.358], [5.421, 1.825, 5.671], [1.115, 1.322, 7.851], [5.253, 7.478, 10.066], [2.792, 3.655, 7.686], [5.012, 0.698, 8.021], [2.661, 8.774, 8.747], [3.067, 4.83, 5.29], [3.416, 3.263, 12.661], [8.626, 5.834, 8.986], [4.959, 9.346, 15.73], [5.097, 4.812, 19.742], [1.588, 1.248, 23.425], [3.522, -0.119, 17.712], [3.17, 3.529, 19.317], [6.912, 6.547, 18.788], [6.838, 7.645, 22.998], [1.586, 5.059, 21.903], [-0.162, 7.646, 23.001], [-0.162, 2.395, 23.0], [6.838, 6.172, 21.61], [8.702, -0.42, 19.733], [-0.163, 8.897, 21.416], [-0.331, 9.806, 17.634], [-0.162, 0.924, 21.61], [5.089, 6.5, 23.424], [-0.162, 3.647, 21.418], [3.232, -0.063, 15.63], [8.586, 8.939, 23.372], [4.772, 7.7, 19.104], [3.495, 7.059, 16.776], [3.321, 4.774, 17.706], [8.587, 1.248, 23.424], [9.432, 2.323, 18.062], [3.338, 7.645, 23.001], [6.837, 0.923, 21.61], [2.801, 7.323, 14.963], [5.087, 5.059, 21.902], [6.77, 4.418, 17.467], [0.909, 3.476, 15.089], [5.08, -0.328, 19.746], [-0.171, 5.126, 17.814], [1.587, 6.499, 23.426], [8.316, 2.621, 14.229], [5.087, -0.19, 21.9], [8.588, 6.498, 23.426], [8.627, 4.817, 15.438], [6.888, 9.704, 17.777], [3.336, 3.645, 21.419], [-0.079, 8.862, 19.347], [6.837, 8.896, 21.414], [3.263, 9.104, 19.249], [3.336, 8.895, 21.417], [1.615, 4.971, 19.748], [1.585, 8.94, 23.374], [1.587, -0.19, 21.901], [-0.162, 6.173, 21.611], [8.588, -0.19, 21.899], [5.087, 1.249, 23.425], [5.087, 3.691, 23.376], [4.814, 2.455, 18.796], [8.516, 4.474, 19.723], [6.837, 2.395, 23.001], [3.338, 0.923, 21.611], [1.584, 2.474, 19.036], [3.337, 6.172, 21.614], [6.835, 3.646, 21.417], [1.584, 3.69, 23.377], [6.717, 3.499, 19.326], [8.588, 5.059, 21.902], [7.038, 3.614, 15.609], [8.994, 0.093, 15.652], [7.066, 1.609, 18.859], [5.412, 0.749, 17.953], [5.044, 6.109, 17.936], [8.587, 3.688, 23.374], [1.568, -0.462, 19.853], [8.57, 0.603, 17.771], [5.088, 8.941, 23.374], [-0.074, 3.62, 19.209], [6.966, 8.458, 19.333], [3.338, 2.394, 23.002], [5.494, 4.169, 14.675], [4.811, 5.45, 13.578], [2.968, 9.259, 13.858], [1.62, 7.739, 18.741], [-0.316, 8.928, 15.734], [9.163, 7.483, 16.439], [7.286, 8.457, 14.772], [5.568, 0.081, 10.57], [6.197, 6.86, 16.423], [8.955, 7.569, 19.092], [9.809, 3.838, 14.265], [1.684, 6.075, 17.596], [3.067, 5.36, 14.346], [4.879, 7.222, 14.243], [7.799, 8.927, 13.134], [6.829, 1.595, 16.258], [2.772, 3.183, 14.64], [3.805, 1.896, 15.864], [8.466, 6.008, 17.482], [1.106, 6.733, 15.761], [7.756, 0.986, 14.691], [2.024, 1.082, 14.188]]}, "run_times": ["melt and quench of 2 cells with the learned potential PET-MAD, 64 runs (166 atoms): 2,154 to 4,766 s each on 4 vCPUs (AMD EPYC, Intel Xeon).", "r²SCAN relaxation, 128 runs (166 atoms): 99 to 749 s each on 16 vCPUs (AMD EPYC, Intel Xeon).", "HSE06 single point, 4 runs (166 atoms): 464 to 892 s each on 16 vCPUs (AMD EPYC, Intel Xeon)."]}